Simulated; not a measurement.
{"material": "amorphous Zr₅₇Hf₃₃Nb₁₀ oxide", "nominal_atomic_percent": {"Hf": 10.82, "Nb": 3.28, "O": 67.21, "Zr": 18.69}, "how_its_cells_were_made": "The learned potential PET-MAD-S 1.6 cooled 6 melts of about 99 atoms (starting temperature 4200 to 4500 K) at 92 to 99 K/ps, with its pressure corrected to DFT's, to 45% of their starting temperature, and then to 300 K in a few ps. VASP, in r²SCAN+rVV10 without spin, then relaxed each glass's atoms and volume at 0 K. Springs kept the hot anions from pairing. So fast a quench leaves more disorder than a real glass has, and the composition may really crystallise or unmix.", "cell": "Number 2 of 6. One cell's values scatter about the glass's.", "atoms_in_the_cell": {"Hf": 11, "Nb": 2, "O": 65, "Zr": 19}, "structure": {"method": "A learned potential's quench, last relaxed in r²SCAN+rVV10 by our DFT code.", "cubic_cell_side_angstrom": 10.691, "positions_angstrom": {"Hf": [[0.85, 8.79, 9.36], [5.23, 2.79, 10.4], [4.14, 1.97, 6.2], [9.15, 7.48, 3.96], [3.33, 9.98, 3.45], [1.23, 10.58, 6.02], [8.33, 0.66, 9.05], [7.59, 0.86, 2.39], [8.99, 1.08, 5.84], [1.6, 7.21, 1.76], [6.6, 9.51, 5.42]], "Nb": [[7.85, 3.82, 3.99], [0.09, 10.4, 3.03]], "O": [[2.0, 6.61, 4.66], [5.22, 3.24, 7.31], [8.36, 3.56, 2.04], [2.25, 8.74, 0.2], [6.94, 4.45, 5.57], [9.49, 9.07, 2.59], [1.16, 3.92, 9.22], [5.49, 6.27, 3.83], [5.13, 9.29, 3.99], [1.58, 0.45, 4.12], [8.56, 0.83, 0.55], [7.3, 9.71, 9.79], [1.65, 5.59, 7.35], [4.3, 9.7, 1.48], [3.66, 3.76, 9.61], [10.51, 6.6, 2.61], [2.84, 0.6, 7.12], [4.17, 0.94, 4.45], [2.59, 8.09, 8.23], [10.19, 7.4, 5.67], [4.61, 9.31, 9.31], [0.43, 9.2, 7.2], [7.29, 8.2, 3.77], [4.09, 1.09, 10.17], [3.08, 1.04, 2.22], [6.53, 2.51, 3.59], [2.59, 2.99, 7.09], [5.9, 1.51, 1.39], [9.64, 1.28, 2.78], [9.01, 5.23, 10.17], [0.12, 1.36, 6.89], [5.28, 8.24, 6.47], [8.06, 1.96, 7.4], [10.03, 1.88, 9.45], [9.18, 4.44, 7.44], [8.41, 5.63, 3.58], [7.92, 6.94, 1.11], [8.23, 10.19, 7.04], [9.11, 2.87, 4.86], [5.38, 0.19, 6.59], [5.55, 7.33, 0.4], [4.18, 3.58, 1.37], [2.26, 5.21, 2.31], [2.67, 9.11, 5.63], [4.63, 6.13, 8.94], [2.23, 6.19, 10.65], [6.97, 9.71, 1.65], [4.18, 5.7, 6.12], [6.52, 1.42, 9.53], [10.11, 10.24, 4.96], [8.15, 7.55, 9.14], [7.73, 7.8, 6.05], [1.57, 0.03, 9.29], [0.55, 0.19, 1.21], [0.19, 4.01, 1.11], [6.62, 4.13, 9.69], [3.91, 3.55, 4.43], [9.68, 9.66, 9.31], [1.67, 2.12, 0.13], [10.65, 7.17, 8.33], [10.59, 7.89, 0.32], [3.6, 7.4, 2.53], [7.61, 0.32, 4.44], [6.82, 5.83, 7.72], [1.55, 9.03, 2.8]], "Zr": [[5.71, 10.44, 0.01], [4.02, 9.52, 7.36], [4.5, 2.31, 2.95], [2.59, 0.16, 0.45], [9.29, 5.31, 1.5], [3.5, 5.62, 3.92], [3.42, 4.74, 7.79], [9.11, 8.33, 7.45], [2.26, 4.16, 0.51], [8.69, 8.71, 0.35], [6.85, 6.2, 9.8], [3.8, 7.51, 10.04], [7.22, 3.81, 7.63], [6.07, 6.38, 5.9], [10.41, 5.18, 8.67], [1.31, 1.96, 8.56], [10.31, 2.02, 0.79], [1.44, 7.34, 6.41], [5.68, 7.96, 2.47]]}}, "density": {"method": "The volume that VASP's r²SCAN+rVV10 gave after the learned potential's quench.", "known_error": "It was 4% from the measured density (root mean square) in 45 oxide glasses and dense films.", "g_per_cm3": 6.69}, "thermal_conductivity": {"method": "Calculated by the harmonic theory of Allen and Feldman, in r²SCAN+rVV10 without spin, by our plane-wave PAW DFT code. That relaxed the cell's atoms again at its volume, to 0.003 eV/Å, and found its force constants by perturbation theory, at 500 eV and Γ. They were interpolated to 4×4×4 wavevectors, with the long-ranged forces of the Born charges. A mode's diffusivity sums its couplings to the others by the heat flux, and we gave that sum's delta function a Gaussian's standard deviation of 1.2 meV, which is four spacings of the lower half of the modes. The modes have Bose–Einstein statistics, and the structure is frozen at every temperature. Anharmonicity, the long free paths of sound waves, any electrons' heat and a film's interfaces are left out.", "known_error": "It usually reads low, and it failed its check on films. For about 55 bulk oxide glasses at room temperature, it gave a median 0.8 of the measured value, and 0.65 to 1.1 for eight in ten. About a quarter of those were measured as diffusivities, which we multiplied by our own heat capacities. For 19 oxide and nitride films the median was 0.8 too, but that range was 0.5 to 1.6, and it predicted the changes between one laboratory's films no better than assuming none. In–Zn and In–Ga–Zn oxides read 0.45 to 0.75, and no oxide of Hf or Zr could be checked. Other temperatures are nearly unchecked, and the cold values can be much lower still, as Si₃N₄'s was at 100 K.", "at_300_k_w_per_m_k": 0.934, "along_x_y_and_z_at_300_k_w_per_m_k": [1.0, 0.894, 0.904], "by_temperature_w_per_m_k": {"100 K": 0.436, "150 K": 0.624, "200 K": 0.763, "250 K": 0.863, "300 K": 0.934, "400 K": 1.02, "500 K": 1.07, "600 K": 1.1}}, "dielectric_response": {"method": "Perturbation theory in r²SCAN+rVV10 by our DFT code, on a shifted 2×2×2 mesh, with the ions' part from the harmonic modes at Γ. One soft mode can dominate that part in a cell.", "known_error": "These weren't themselves checked against measurements. In 356 oxide cells both constants were a median 2% above those of a method in VASP, whose static constant erred by about 25% against measured oxides. That one was 1.6 to 1.8 times too high for five of nine films with much La or Zr, and only 0.4 to 0.6 of the four highest measured constants, those of Nb₂O₅, SrTa₂O₆, LaLuO₃ and a bismuth borate.", "electronic_dielectric_constant": 4.61, "static_dielectric_constant": 23.1, "mean_born_charges_e": {"Hf": 5.12, "Nb": 5.94, "O": -2.56, "Zr": 5.18}}, "run_times": ["r²SCAN+rVV10 relaxation, perturbation theory with a field and Allen–Feldman sums in our DFT code (97 atoms): 643 s on 16 vCPUs (AMD EPYC)."]}